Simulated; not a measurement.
{"formula": "YPdCuSi2", "space_group": "I-4m2", "property": "Bader charges", "method": {"name": "r²SCAN, with Bader's analysis of the density", "program": "our DFT code", "known_error": "In our tests on over 100 crystals, our DFT code's and VASP's mean charges of an element differed by 0.01 e in the median, and by about 0.3 e at most, in perchlorates, where our DFT code's match a calculation with all the electrons."}, "notes": ["A Bader charge is not an oxidation state: in a salt it's usually smaller, and in an alloy it also counts how the atoms share the space.", "Our own script averages the atoms' charges, and gives any maximum of the density on a bond between two like atoms of a non-metal or metalloid to those atoms.", "Electrons between the atoms, as in an electride, count as an atom's unless the density has a maximum there."], "structure": {"cell": {"a": 4.034, "c": 10.02}, "sites": [["Y", "2a", 0, 0, 0], ["Pd", "2c", 0, 0.5, 0.25], ["Cu", "2d", 0, 0.5, 0.75], ["Si", "4e", 0, 0, 0.3835]], "relaxed_in": "r²SCAN", "starting_structure": "a calculated one from the Open Quantum Materials Database"}, "values": {"mean_charges_e": {"Y": 1.74, "Pd": -0.99, "Cu": -0.2, "Si": -0.27}, "mean_basin_volumes_Å3": {"Y": 15.0, "Pd": 19.4, "Cu": 13.8, "Si": 16.7}}, "ground_state": {"method": "r²SCAN", "program": "our DFT code", "energy_above_hull_meV_per_atom": 0, "magnetic_order": "none"}, "run_times": {"this_property": ["Our DFT code, r²SCAN single point with Bader charges (5 atoms, 1,125 k-points): 17 s on 4 vCPUs (AMD EPYC)."]}}